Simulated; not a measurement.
{"formula": "CsTlNpBr6", "space_group": "P-31c", "property": "magnetic ground state among collinear orders", "method": {"name": "r²SCAN+U (U = 1 eV on Np)", "program": "dft", "known_error": "Our tests don't give its error for the magnetic order of a compound of Np or Pu, and it can choose the wrong order, or give one to a crystal that really has none."}, "notes": ["The moments are spins alone, and a site's is that within a sphere whose radius is about 0.4 of its atom's shortest bond.", "The values with spin–orbit coupling rest on a further run, with no atom moved and the spins started along c. All the others leave it out. A small change in an actinide's spin doesn't show that the coupling matters little.", "The moments on neptunium are the spins alone, without the orbital moment, which opposes the spin and is usually as large or larger. The real moments on neptunium, and their order, may be quite different, or they may vanish."], "caution": "Some of these results are doubtful; see the notes after them.", "structure": {"cell": {"a": 8.544, "c": 11.922}, "sites": [["Cs", "2c", "1/3", "2/3", 0.25], ["Tl", "2b", 0, 0, 0], ["Np", "2d", "2/3", "1/3", 0.25], ["Br", "12i", 0.0764, 0.3927, 0.6159]], "relaxed_in": "r²SCAN+U (U = 1 eV on Np)", "starting_structure": "a calculated one from the Alexandria database"}, "values": {"magnetic_order": "ferromagnetic", "kind_of_order_is_decided_in_this_method": false, "net_moment_μB_per_formula_unit": 3.0, "magnetisation_T": 0.093, "site_moments_μB": {"Np": 2.99}, "with_spin_orbit": {"sizes_of_spin_moments_μB": {"Np": 2.84}, "net_spin_moment_μB_per_formula_unit": 2.88}, "without_it_on_the_same_k_points": {"sizes_of_spin_moments_μB": {"Np": 2.99}, "net_spin_moment_μB_per_formula_unit": 3.0}, "list_of_orders": [{"order": "spins opposed in 1/3 of the Np–Np pairs at 7.74 Å", "energy_meV_per_magnetic_atom": -0.2}, {"order": "parallel spins", "energy_meV_per_magnetic_atom": 0}, {"order": "spins opposed in all of the Np–Np pairs at 7.74 Å", "energy_meV_per_magnetic_atom": 0.0}, {"order": "spins opposed in half of the Np–Np pairs at 7.74 Å", "energy_meV_per_magnetic_atom": 0.0}]}, "ground_state": {"method": "r²SCAN+U", "program": "dft", "energy_above_hull_meV_per_atom": 55}, "notes_on_the_results": {"notes": ["By their coarse meshes of k-points, the list's energies can be several meV off.", "The magnetic order is undecided, since the lowest states are too close to rank with confidence. One of them has opposed spins and no net moment, and the values are for another. The spins lie 7.7 Å or more apart and hardly couple, so they would be paramagnetic at all but the lowest temperatures.", "No state is clearly lower than this one, of those found from six collinear starts. The list's distances and energies, per Np, are from rougher runs with fewer k-points, on the structure relaxed from parallel spins. With the full k-points, and relaxed only where that promised a gain, the best other state lies 0.1 meV per Np lower. That is so slight that parallel spins are shown by convention. The gap depends on the order: in r²SCAN+U and on the same k-points, another state, with opposed spins and no net moment, has a gap that is 0.05 eV wider. In the rougher runs, an opposed order at 0.0 meV per Np has a gap in r²SCAN+U that is 0.11 eV wider than parallel spins'. The list leaves out further states, from +0.1 up.", "The electrons with a U may settle in several states, and this is the lowest that a search found in this cell. A run that starts from free atoms' orbitals, with high parallel spins, ends instead in a metal. That lies 77 meV per atom above the lowest state that a search of the orbitals finds, with both on a starting guess that a learned potential had relaxed and DFT hadn't."]}}